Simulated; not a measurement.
{"formula": "Sr2Ag3InAl4", "space_group": "P-4m2", "property": "plasma frequency and Fermi velocity", "method": {"name": "r²SCAN", "program": "The DFT code and BoltzTraP2 26.3.1", "known_error": "In our tests on 28 metals, its plasma frequencies missed the measured ones by 13% in the median and were mostly too high, most of all in the magnets Fe and FeSn, at 1.7 and 2.6 times the measured."}, "notes": ["BoltzTraP2 interpolated the bands from 594 irreducible k-points. The sums over the Fermi surface are at 300 K, without spin–orbit coupling. The plasma frequency is Drude's, unscreened. All electrons are taken to have one mean free path λ, which isn't calculated. Correlations that make electrons heavier are left out."], "values": {"plasma_frequency_eV": 5.01, "rms_fermi_velocity_1e5_m_per_s": 7.1, "resistivity_times_mean_free_path_1e-16_ohm_m2": 14.3, "lowest_plasma_frequency_eV": 3.96, "highest_plasma_frequency_eV": 5.46, "resistivity_times_mean_free_path_along_best_axis_1e-16_ohm_m2": 11.9, "resistivity_times_mean_free_path_along_worst_axis_1e-16_ohm_m2": 23.5}, "structure": {"cell": {"a": 4.479, "c": 11.254}, "sites": [["Sr", "2g", 0, 0.5, 0.255], ["Ag", "1a", 0, 0, 0], ["Ag", "2g", 0, 0.5, 0.6264], ["In", "1b", 0.5, 0.5, 0], ["Al", "1c", 0.5, 0.5, 0.5], ["Al", "1d", 0, 0, 0.5], ["Al", "2g", 0, 0.5, 0.8573]], "relaxed_in": "r²SCAN", "starting_structure": "a calculated one from the Alexandria database"}, "ground_state": {"method": "r²SCAN", "program": "dft", "energy_above_hull_meV_per_atom": 64, "magnetic_order": "none"}, "notes_on_the_results": {"notes": ["The plasma frequency is 5.46 eV in the ab plane and 3.96 along c, with a root mean square of 5.01. On their own k-mesh, these sums have 0.43 states per eV and atom at the Fermi level.", "The resistivity times λ is 11.9 × 10⁻¹⁶ Ω m² in the ab plane and 23.5 along c, with a harmonic mean of 14.3."]}, "run_times": {"this_property": ["r²SCAN single point with band energies (10 atoms, 196 k-points, bands at 45 k-points): 21 s on 4 vCPUs (AMD EPYC).", "r²SCAN single point with band energies, 6 runs (10 atoms, 196 k-points): from 13 s (bands at 105 k-points) to 20 s (bands at 320 k-points) on 16 vCPUs, summing to 1.7 min.", "BoltzTraP2, band interpolation and Boltzmann transport, 4 runs (10 atoms): from 5 s (6 bands, 45 irreducible k-points) to 8 s (7 bands, 594 irreducible k-points) on 4 vCPUs (AMD EPYC), summing to 24 s.", "Together these used 30 vCPU-minutes."]}}